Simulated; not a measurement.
{"formula": "Pd5Pt5Zn2", "space_group": "C2/m", "property": "relaxed structure and formation energy", "method": {"name": "r²SCAN", "program": "dft", "known_error": "On alloys and other crystals with few anions or none in our tests, it missed measured formation enthalpies by 0.05 eV per atom and volumes by 1.5% on average. Its competing phases and elements may have used any of our builds. Put on one zero, their energies agreed within 0.13 meV per atom in nine of ten, but about one magnetic run in fifty ended in another state."}, "notes": ["A learned potential took the relaxation's first steps, and DFT finished it. No distortion of lower symmetry was looked for, except any that an order of spins or orbitals brings, so the crystal may be unstable against one.", "The values with spin–orbit coupling rest on a further run, with no atom moved. All the others leave it out.", "The hull is built from a list of measured and predicted phases of these elements, in the same method. Most of those were relaxed by a learned potential and then loosely by DFT, which in a few left the potential's cell as it was.", "In our tests the cohesive energies of 22 transition metals missed by 0.4 eV per atom on average, and a compound carries its elements' errors in proportion.", "The states at the Fermi level are averaged over about 0.1 eV.", "A label such as Pd1 counts that element's sites, in the structure's order.", "The formation energy is relative to fcc Pd (ferromagnetic in r²SCAN, unlike the real metal; the moments lower that metal by about 10 meV per Pd atom), fcc Pt and hcp Zn.", "Our list of phases has no other structure of this formula, so none was compared."], "values": {"formation_energy_eV_per_atom": -0.248, "energy_above_hull_meV_per_atom": 23, "cohesive_energy_eV_per_atom": 4.57, "band_gap_eV": 0.0, "states_at_fermi_level_per_eV_per_atom": 0.92, "unenhanced_sommerfeld_coefficient_mJ_per_K2_per_mol_of_atoms": 2.16, "density_g_per_cm3": 15.33, "volume_Å3_per_atom": 14.79, "magnetic_order": "none", "formation_energy_with_spin_orbit_eV_per_atom": -0.24, "band_gap_with_spin_orbit_eV": 0.0, "states_at_fermi_level_with_spin_orbit_per_eV_per_atom": 0.94, "dimensions_of_bonding": 3, "is_polar": false, "nearest_neighbours_Å": {"Pd–Pt": 2.71, "Pd–Zn": 2.72, "Pt–Pt": 2.72, "Pt–Zn": 2.72}, "neighbours": {"Pd1": "2 Zn at 2.74 Å, 8 Pt at 2.76 Å and 2 Pd at 2.81 Å [cuboctahedron]", "Pd2": "2 Zn at 2.73 and 2.75 Å, 5 Pt (2 at 2.74, 2 at 2.75 and 1 at 2.81 Å) and 5 Pd (2 at 2.76 and 3 at 2.78 Å) [cuboctahedron]", "Pd3": "6 Pt at 2.71 to 2.82 Å, 2 Zn at 2.72 Å and 4 Pd (2 at 2.76, 1 at 2.78 and 1 at 2.81 Å) [cuboctahedron]", "Pt1": "6 Pd (2 at 2.71 and 4 at 2.74 Å), 2 Pt at 2.72 Å and 4 Zn at 2.76 Å [cuboctahedron]", "Pt2": "5 Pd (1 at 2.73 and 4 at 2.76 Å), 4 Pt (1 at 2.74, 2 at 2.75 and 1 at 2.77 Å) and 3 Zn (1 at 2.75 and 2 at 2.77 Å) [cuboctahedron]", "Pt3": "3 Pt (1 at 2.72, 1 at 2.74 and 1 at 2.77 Å), 2 Zn at 2.72 Å and 7 Pd at 2.75 to 2.82 Å [cuboctahedron]", "Zn": "7 Pt at 2.72 to 2.77 Å and 5 Pd at 2.72 to 2.75 Å [cuboctahedron]"}, "shortest_distances_of_other_pairs_Å": {"Zn–Zn": 3.9}, "lowest_mixture_of_other_formulas": [{"formula": "Pd2Pt3Zn", "space_group": "Fddd", "share_of_atoms": 0.792, "formation_energy_eV_per_atom": -0.274, "structure_is_by_analogy": true}, {"formula": "Pd6PtZn", "space_group": "Fm-3m", "share_of_atoms": 0.167, "formation_energy_eV_per_atom": -0.2, "structure_is_by_analogy": true}, {"formula": "Pd2Zn", "space_group": "Pnma", "share_of_atoms": 0.042, "formation_energy_eV_per_atom": -0.48, "structure_is_from": "the Materials Project"}], "energy_above_that_mixture_meV_per_atom": 23}, "structure": {"cell": {"a": 11.653, "b": 3.905, "c": 8.7, "beta": 116.28}, "sites": [["Pd", "2a", 0, 0, 0], ["Pd", "4i", 0.1646, 0, 0.4986], ["Pd", "4i", 0.2553, 0, 0.2521], ["Pt", "2d", 0, 0.5, 0.5], ["Pt", "4i", 0.3324, 0, 0.9982], ["Pt", "4i", 0.42, 0, 0.7499], ["Zn", "4i", 0.0826, 0, 0.7503]], "relaxed_in": "r²SCAN", "before_relaxation": {"source": "a calculated one from the Alexandria database", "space_group": "C2/m", "cell": {"a": 11.737, "b": 3.951, "c": 8.775, "beta": 116.19}, "sites": [["Pd", "2a", 0, 0, 0], ["Pd", "4i", 0.1644, 0, 0.4985], ["Pd", "4i", 0.2548, 0, 0.2514], ["Pt", "2d", 0, 0.5, 0.5], ["Pt", "4i", 0.3323, 0, 0.9981], ["Pt", "4i", 0.4197, 0, 0.7499], ["Zn", "4i", 0.0825, 0, 0.7499]]}}, "notes_on_the_results": {"notes": ["No lower state came from starting with parallel or opposed spins."]}, "run_times": {"relaxation_and_ground_state": ["The learned potential PET-MAD, first guess at the structure, which DFT may not use (12 atoms): 19 s on 4 vCPUs (Intel Xeon).", "r²SCAN single point, 2 runs (12 atoms): 26 s (200 k-points, light settings) and 32 s (54 k-points, spin-polarised) on 4 vCPUs (Intel Xeon).", "r²SCAN single point, 18 runs (12 atoms): from 11 s to 52 s (both of those: 200 k-points, spin-polarised, light settings) on 16 vCPUs, summing to 5.9 min.", "r²SCAN relaxation, 2 runs (12 atoms): 9 s (240 k-points, 5 steps) and 28 s (525 k-points, 4 steps) on 16 vCPUs.", "r²SCAN single point with band energies (12 atoms, 240 k-points, bands at 314 k-points): 12 s on 16 vCPUs (AMD EPYC).", "r²SCAN single point with density of states (12 atoms, 108 k-points, 864-point k-mesh for the density of states): 8 s on 16 vCPUs (AMD EPYC).", "r²SCAN+SOC single point with density of states (12 atoms, 108 k-points, 864-point k-mesh for the density of states): 33 s on 16 vCPUs (AMD EPYC).", "Together these used 2.1 vCPU-hours."]}}